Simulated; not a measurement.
{"formula": "MoPt2Cu", "space_group": "P4/mmm", "property": "plasma frequency and Fermi velocity", "method": {"name": "r²SCAN", "program": "The DFT code and BoltzTraP2 26.3.1", "known_error": "In our tests on 28 metals, its plasma frequencies missed the measured ones by 13% in the median and were mostly too high, most of all in the magnets Fe and FeSn, at 1.7 and 2.6 times the measured."}, "notes": ["BoltzTraP2 interpolated the bands from 315 irreducible k-points. The sums over the Fermi surface are at 300 K, without spin–orbit coupling. The plasma frequency is Drude's, unscreened. All electrons are taken to have one mean free path λ, which isn't calculated. Correlations that make electrons heavier are left out."], "structure": {"cell": {"a": 2.761, "c": 7.495}, "sites": [["Mo", "1a", 0, 0, 0], ["Pt", "2h", 0.5, 0.5, 0.257], ["Cu", "1b", 0, 0, 0.5]], "relaxed_in": "r²SCAN", "starting_structure": "a calculated one from the Alexandria database"}, "values": {"plasma_frequency_eV": 6.05, "rms_fermi_velocity_1e5_m_per_s": 6.21, "resistivity_times_mean_free_path_1e-16_ohm_m2": 9.11, "lowest_plasma_frequency_eV": 5.53, "highest_plasma_frequency_eV": 6.29, "resistivity_times_mean_free_path_along_best_axis_1e-16_ohm_m2": 8.5, "resistivity_times_mean_free_path_along_worst_axis_1e-16_ohm_m2": 10.6}, "ground_state": {"method": "r²SCAN", "program": "dft", "energy_above_hull_meV_per_atom": 0, "magnetic_order": "none"}, "notes_on_the_results": {"notes": ["The plasma frequency is 6.29 eV in the ab plane and 5.53 along c, with a root mean square of 6.05. On their own k-mesh, these sums have 0.52 states per eV and atom at the Fermi level.", "The resistivity times λ is 8.50 × 10⁻¹⁶ Ω m² in the ab plane and 10.6 along c, with a harmonic mean of 9.11."]}, "run_times": {"this_property": ["r²SCAN single point with band energies, 3 runs (4 atoms, 768 k-points): from 9 s (bands at 140 k-points) to 12 s (bands at 320 k-points) on 4 vCPUs (AMD EPYC), summing to 32 s.", "BoltzTraP2, band interpolation and Boltzmann transport, 2 runs (4 atoms): 10 s (8 bands, 315 irreducible k-points) and 11 s (7 bands, 140 irreducible k-points) on 4 vCPUs (AMD EPYC).", "Together these used 3.5 vCPU-minutes."]}}